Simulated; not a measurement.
{"material": "amorphous Si₇₇Y₁₄Ta₉ oxide", "family": "silicate, aluminate and oxynitride glasses", "design": {"Al": 0, "Mg": 0, "Sr": 0, "La": 0, "Y": 14, "Sc": 0, "Ta": 9, "Ti": 0, "nitrogen": 0}, "nominal_atomic_percent": {"Si": 25.88, "Y": 4.71, "Ta": 3.02, "O": 66.39}, "method": "A learned potential (a NEP fitted to r²SCAN) cooled 16 melts of about 400 atoms from 3989 K at 7 K/ps in LAMMPS. Anions were kept from pairing in the melts, and any percentage of N in the name is of the anions. The densities and neighbours are the potential's, at 300 K, over the 16 that stayed amorphous. The mean coordination counts the anions around a cation, which lie within 2.1 Å of Si, 2.6 Å of Ta and 3 Å of Y. The neighbours are counted in the same way. The rest are means over small cells, which the potential quenched faster. r²SCAN in the DFT code relaxed the atoms without spin, in a cell whose volume the potential had set, and HSE06 was run on the result. A gap lies between a cell's highest filled and lowest empty levels at Γ, so tail and defect states count. The formation energy is from the elements' crystals and O₂ and N₂ molecules, with no correction. The quench is many orders of magnitude faster than any real melt's, and the glass has no hydrogen or pores, so a deposited film may be denser or lighter. This composition may crystallise or unmix when it is really melted.", "check_against_measurements": {"summary": "This method's density was compared with 56 measurements on bulk silicate, aluminate and oxynitride glasses, of which 23 were new after the potential's last refit. It was 4% low on average and 11% low at worst, in the only glass with Ta, and a change between two glasses was off by 3.7% (root mean square). Only one glass had Ti, and every one with nitrogen also had Mg, Sr, Sc, Y or La. The number density is the same quantity over the known mean mass, so it has the same errors. No deposited film was compared, and nor was any gap, formation energy or coordination number.", "properties": {"density": {"bar": "met", "least_change_taken_as_resolved": "8%"}, "number density": {"bar": "met", "least_change_taken_as_resolved": "8%"}}}, "density_g_per_cm3": {"mean": 3.045, "standard_error": 0.014}, "atoms_per_nm3": {"mean": 66.575, "standard_error": 0.306}, "mean_coordination": {"mean": 4.396, "standard_error": 0.009}, "formation_energy_ev_per_atom": {"mean": -3.015, "standard_error": 0.005}, "r2scan_gap_ev": {"mean": 4.411, "standard_error": 0.097}, "hse06_gap_ev": {"mean": 5.592, "standard_error": 0.097}, "each_glass_density_g_per_cm3": [3.032, 3.075, 3.065, 2.96, 2.999, 3.124, 2.984, 3.102, 2.935, 3.003, 3.062, 3.074, 3.118, 3.111, 3.053, 3.026], "neighbours": {"Si": {"O": {"number": 4.001, "distance_angstrom": 1.627}}, "Ta": {"O": {"number": 5.18, "distance_angstrom": 1.961}}, "Y": {"O": {"number": 6.07, "distance_angstrom": 2.355}}}, "small_cells": {"asked": 6, "relaxed": 6, "with_hse06": 6, "whose_relaxation_ended_early": 0, "with_crystalline_order": 0}, "run_times": ["a learned potential's quench at 7 K/ps in LAMMPS, 4 melts to a run, 4 runs (399 to 401 atoms): 3,135 to 3,572 s each on 4 vCPUs (AMD EPYC).", "a learned potential's quench of 6 small cells in LAMMPS (80 atoms): 226 s on 4 vCPUs (AMD EPYC).", "r²SCAN relaxation, 6 runs (78 to 81 atoms): 29 to 68 s each on 16 vCPUs (AMD EPYC, Intel Xeon).", "r²SCAN single point, 6 runs (78 to 81 atoms): 5 to 13 s each on 16 vCPUs (AMD EPYC, Intel Xeon).", "HSE06 single point, 6 runs (78 to 81 atoms): 12 to 39 s each on 16 vCPUs (AMD EPYC, Intel Xeon)."]}